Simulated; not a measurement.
{"formula": "YAuSnSe3", "space_group": "Pnma", "property": "Mössbauer parameters", "of": {"nucleus": "119Sn"}, "method": {"name": "r²SCAN+rVV10", "program": "dft", "known_error": "In our tests its isomer shifts missed 27 measured ones by 0.12 mm/s on average, and its splittings were typically a quarter off, and too large for tin(II)."}, "notes": ["The parameters are for atoms at rest. Velocities are for the γ ray of 23.87 keV. The splitting has the sign of eQVzz, for the excited level's tabulated quadrupole moment Q of −132 mb (Stone, IAEA, INDC(NDS)-0833, 2021).", "The isomer shift is against CaSnO₃ or SnO₂, from the density at the nucleus by a straight line that is fitted to the measured shifts of 27 sites. How well it ranks similar crystals hasn't been tested.", "Spin–orbit coupling is left out, which can move the gradients at and beside Au and Sn. In our tests it moved some heavy elements' by next to nothing, and Bi's in Bi₂Se₃ by over half.", "Where the asymmetry is near 1, the signs and Vzz's axis say little."], "caution": "The crystal's structure or ground state is in some doubt; see the notes after the results.", "structure": {"cell": {"a": 10.211, "b": 4.11, "c": 15.021}, "sites": [["Y", "4c", 0.1735, 0.25, 0.0326], ["Au", "4c", 0.1961, 0.25, 0.3473], ["Sn", "4c", 0.502, 0.25, 0.7951], ["Se", "4c", 0.144, 0.25, 0.5049], ["Se", "4c", 0.3099, 0.25, 0.2049], ["Se", "4c", 0.4915, 0.25, 0.6107]], "relaxed_in": "r²SCAN+rVV10", "starting_structure": "a calculated one from the Open Quantum Materials Database"}, "values": {"sites": {"Sn": {"isomer_shift_mm_per_s": 3.25, "quadrupole_splitting_mm_per_s": -0.82, "Vzz_1e21_V_per_m2": 8.76, "asymmetry": 0.89, "Vzz_axis": "at 24° to its shortest bond (to Se)"}}}, "ground_state": {"method": "r²SCAN+rVV10", "program": "dft", "energy_above_hull_meV_per_atom": 43, "magnetic_order": "none"}, "notes_on_the_results": {"notes": ["By Löwdin's projections, Sn's valence shell holds 1.82 s and 1.87 p electrons, of which the p orbital along the axis of Vzz holds 0.53 electrons, and the two across it 0.67 each on average. These counts move charge from anions to cations, so they compare only between sites with like neighbours, and to about 0.03 electron. In our tests an imbalance of under 0.2 electron followed the gradient poorly. In a few test crystals an s electron was worth about +3.6 mm/s of shift, and a p electron −0.4.", "The remaining notes are on the crystal's structure and ground state.", "The crystal's relaxation moved far from the starting structure.", "In r²SCAN+rVV10, a gap as narrow as this crystal's is often half the real one, or less."]}, "run_times": {"this_property": ["r²SCAN+rVV10 single point with electric field gradients (24 atoms, 60 k-points): 24 s on 16 vCPUs (AMD EPYC).", "r²SCAN+rVV10 single point (24 atoms, 60 k-points): 37 s on 16 vCPUs (AMD EPYC).", "Together these used 16 vCPU-minutes."]}}